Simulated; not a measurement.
{"formula": "Hf4CoCu3", "space_group": "Pmm2", "property": "electric field gradients and quadrupole couplings", "method": {"name": "r²SCAN", "program": "dft", "known_error": "In our tests on 74 crystals, none a known magnet or with a U, 83 quadrupole couplings lay typically 10% from the measured ones, but small ones can be far off, and in four salts with nearly degenerate d orbitals Fe's Mössbauer splittings were mostly 1.6 to 3 times too large."}, "notes": ["The gradients are for atoms at rest. Vzz is the tensor's principal value of largest size. A coupling is the size of eQVzz/h, for the isotope's tabulated quadrupole moment Q (Stone, IAEA, INDC(NDS)-0833, 2021). A site's number counts its element's sites in the structure's order.", "Spin–orbit coupling is left out, which can move the gradients at and beside Hf. In our tests it moved some heavy elements' by next to nothing, and Bi's in Bi₂Se₃ by over half.", "The gradients are those of the magnetic state, whose order, uneven filling of the orbitals or slight distortion can give a site a gradient or an asymmetry that the structure's symmetry forbids. Where it makes a site's atoms differ, the largest is given. An NQR line leaves out the hyperfine field of that order, which would split it.", "The remaining notes are on the crystal's structure and ground state.", "r²SCAN puts the magnetic metals Cr, Fe and Co too low in energy beside many of their compounds, so one that has been made can seem unstable, most of all where that element is among its competing phases.", "r²SCAN can give a metal moments that are too large, or that the real one lacks, and can choose the wrong order."], "caution": "Some of these results are doubtful; see the notes after them.", "structure": {"cell": {"a": 3.218, "b": 4.151, "c": 9.966}, "sites": [["Hf", "1a", 0, 0, 0], ["Hf", "1b", 0, 0.5, 0.3032], ["Hf", "1c", 0.5, 0, 0.5197], ["Hf", "1d", 0.5, 0.5, 0.7981], ["Co", "1a", 0, 0, 0.7385], ["Cu", "1b", 0, 0.5, 0.5772], ["Cu", "1c", 0.5, 0, 0.2318], ["Cu", "1d", 0.5, 0.5, 0.0794]], "relaxed_in": "r²SCAN", "starting_structure": "a calculated one from the Alexandria database"}, "values": {"sites": {"Hf1": {"Vzz_1e21_V_per_m2": -6.45, "asymmetry": 0.26, "isotope": "177Hf", "quadrupole_coupling_size_MHz": 526, "highest_NQR_line_MHz": 112}, "Hf2": {"Vzz_1e21_V_per_m2": 5.88, "asymmetry": 0.04, "isotope": "177Hf", "quadrupole_coupling_size_MHz": 479, "highest_NQR_line_MHz": 103}, "Hf3": {"Vzz_1e21_V_per_m2": 5.41, "asymmetry": 0.39, "isotope": "177Hf", "quadrupole_coupling_size_MHz": 441, "highest_NQR_line_MHz": 92.9}, "Hf4": {"Vzz_1e21_V_per_m2": -5.61, "asymmetry": 0.99, "isotope": "177Hf", "quadrupole_coupling_size_MHz": 457, "highest_NQR_line_MHz": 87.7}, "Co": {"Vzz_1e21_V_per_m2": 4.89, "asymmetry": 0.09, "isotope": "59Co", "quadrupole_coupling_size_MHz": 49.6, "highest_NQR_line_MHz": 10.6}, "Cu1": {"Vzz_1e21_V_per_m2": 5.34, "asymmetry": 0.15, "Vzz_axis": "along a", "isotope": "63Cu", "quadrupole_coupling_size_MHz": 28.4, "highest_NQR_line_MHz": 14.3}, "Cu2": {"Vzz_1e21_V_per_m2": 5.34, "asymmetry": 0.02, "Vzz_axis": "along a", "isotope": "63Cu", "quadrupole_coupling_size_MHz": 28.4, "highest_NQR_line_MHz": 14.2}, "Cu3": {"Vzz_1e21_V_per_m2": 5.53, "asymmetry": 0.11, "Vzz_axis": "along a", "isotope": "63Cu", "quadrupole_coupling_size_MHz": 29.4, "highest_NQR_line_MHz": 14.7}}}, "ground_state": {"method": "r²SCAN", "program": "dft", "energy_above_hull_meV_per_atom": 61, "magnetic_order": "antiferromagnetic"}, "notes_on_the_results": {"notes": ["By Löwdin's projections, Cu1's d orbitals hold 9.59 electrons, and dxy + dx²−y² − (dxz + dyz)/2 − dz² is −0.03, with z along the axis of Vzz; Cu2's d orbitals hold 9.61 electrons, and dxy + dx²−y² − (dxz + dyz)/2 − dz² is −0.03, with z along the axis of Vzz; Cu3's d orbitals hold 9.61 electrons, and dxy + dx²−y² − (dxz + dyz)/2 − dz² is −0.03, with z along the axis of Vzz. These counts move charge from anions to cations, so they compare only between sites with like neighbours, and to about 0.03 electron. A positive imbalance makes Vzz more positive, but uneven p orbitals, which aren't counted, often outweigh it.", "At Hf1, Hf2, Hf3, Hf4 and Co, a coarser mesh of k-points may change the gradient by up to a quarter, or by 0.04 × 10²¹ V/m² where it is small.", "Where the asymmetry is near 1, Vzz's sign and axis say little."]}, "run_times": {"this_property": ["r²SCAN single point with electric field gradients, 3 runs (16 atoms, spin-polarised): from 5.3 min (336 k-points) to 38 min (780 k-points) on 32 vCPUs, summing to 56 min.", "r²SCAN single point with electric field gradients, 2 runs (16 atoms, 336 k-points, spin-polarised): 2.6 to 12 min each on 16 vCPUs (Intel Xeon).", "r²SCAN single point, 2 runs (16 atoms, 336 k-points, spin-polarised): 3.8 to 16 min each on 16 vCPUs (Intel Xeon).", "Together these used 39 vCPU-hours."]}}